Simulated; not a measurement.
{"formula": "Y12In3Al", "space_group": "P4/mmm", "property": "electric field gradients and quadrupole couplings", "method": {"name": "r²SCAN", "program": "dft", "known_error": "In our tests on 74 crystals, none a known magnet or with a U, 83 quadrupole couplings lay typically 10% from the measured ones, but small ones can be far off, and in four salts with nearly degenerate d orbitals Fe's Mössbauer splittings were mostly 1.6 to 3 times too large."}, "notes": ["The gradients are for atoms at rest. Vzz is the tensor's principal value of largest size. A coupling is the size of eQVzz/h, for the isotope's tabulated quadrupole moment Q (Stone, IAEA, INDC(NDS)-0833, 2021). A site's number counts its element's sites in the structure's order.", "Spin–orbit coupling is left out, which can move the gradients at and beside In. In our tests it moved some heavy elements' by next to nothing, and Bi's in Bi₂Se₃ by over half.", "The gradients are those of the magnetic state, whose order, uneven filling of the orbitals or slight distortion can give a site a gradient or an asymmetry that the structure's symmetry forbids. Where it makes a site's atoms differ, the largest is given. An NQR line leaves out the hyperfine field of that order, which would split it.", "The remaining notes are on the crystal's structure and ground state.", "r²SCAN can give a metal moments that are too large, or that the real one lacks, and can choose the wrong order."], "values": {"sites": {"Y1": {"Vzz_1e21_V_per_m2": 1.23, "asymmetry": 0.0}, "Y2": {"Vzz_1e21_V_per_m2": 2.45, "asymmetry": 0.0}, "Y3": {"Vzz_1e21_V_per_m2": 0.86, "asymmetry": 0.0}, "Y4": {"Vzz_1e21_V_per_m2": 0.78, "asymmetry": 0.05}, "Y5": {"Vzz_1e21_V_per_m2": 1.86, "asymmetry": 0.06}, "In1": {"Vzz_1e21_V_per_m2": 0.27, "asymmetry": 0.0, "isotope": "115In", "quadrupole_coupling_size_MHz": 5.12, "highest_NQR_line_MHz": 0.854}, "In2": {"Vzz_1e21_V_per_m2": 0.45, "asymmetry": 0.0, "isotope": "115In", "quadrupole_coupling_size_MHz": 8.37, "highest_NQR_line_MHz": 1.39}, "Al": {"Vzz_1e21_V_per_m2": -0.25, "asymmetry": 0.0, "Vzz_axis": "along c", "isotope": "27Al", "quadrupole_coupling_size_MHz": 0.877, "highest_NQR_line_MHz": 0.263}}}, "structure": {"cell": {"a": 4.857, "c": 19.426}, "sites": [["Y", "1a", 0, 0, 0], ["Y", "1b", 0, 0, 0.5], ["Y", "2g", 0, 0, 0.2518], ["Y", "4i", 0, 0.5, 0.1259], ["Y", "4i", 0, 0.5, 0.3782], ["In", "1c", 0.5, 0.5, 0], ["In", "2h", 0.5, 0.5, 0.2515], ["Al", "1d", 0.5, 0.5, 0.5]], "relaxed_in": "r²SCAN", "starting_structure": "a calculated one from the Alexandria database"}, "ground_state": {"method": "r²SCAN", "program": "dft", "energy_above_hull_meV_per_atom": 43, "magnetic_order": "ferromagnetic"}, "notes_on_the_results": {"notes": ["By Löwdin's projections, Al's p orbital along the axis of Vzz holds 0.90 electrons, and the two across it 0.88 each on average. These counts move charge from anions to cations, so they compare only between sites with like neighbours, and to about 0.03 electron. In our tests an imbalance of under 0.2 electron followed the gradient poorly.", "At Y1, Y2, Y3, Y4, Y5, In1 and In2, a coarser mesh of k-points may change the gradient by up to a quarter, or by 0.04 × 10²¹ V/m² where it is small."]}, "run_times": {"this_property": ["r²SCAN single point with electric field gradients, 2 runs (16 atoms, spin-polarised): 37 s (196 k-points) and 85 s (400 k-points) on 16 vCPUs (AMD EPYC).", "r²SCAN single point (16 atoms, 484 k-points, spin-polarised): 73 s on 16 vCPUs (AMD EPYC).", "Together these used 52 vCPU-minutes."]}}